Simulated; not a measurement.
{"material": "amorphous SiO₂/largely crystalline HfO₂ with an oxide layer of 75% Ga and 25% Sn", "family": "dipole layers between amorphous silica and largely crystalline hafnia", "design": {"dopant": "Ga", "codopant": "Sn", "share": 25}, "added_cations_1e14_per_cm2": {"Ga": 5.44, "Sn": 1.81}, "method": "Learned potentials made this structure. NEP89 quenched the two films, and PET-MAD relaxed them, and then, with every mass set to 25 u, melted the middle of the stack at 5000 K, held it at 3200 K for 4.5 ps, cooled it to 1400 K in 9 ps and then to 100 K, and relaxed it. r²SCAN at 500 eV (PAW, Γ point, dipole correction) then relaxed it for up to 12 steps, towards 0.12 eV/Å. Atoms tagged 0 stayed where the potentials put them, and those tagged 2 moved as one body. The undoped stacks' and crystalline oxides' values were calculated beforehand in the DFT code, with the same PAW files. A threshold shift is the vacuum step of a blank, which is the same stack with a layer of HfO₂, less this stack's.", "check_against_measurements": "This method missed its check: for six elements, differences between mean shifts were 0.32 V off, where 0.25 was allowed and predicting no change gives 0.44. That supports a large change's direction, and not its size. The other quantities are unchecked. No measured shift was compared for Ga. No measured shift was compared for Sn.", "limits": "There is no silicon channel, gate metal or fixed charge, and the layer was put at the interface by hand. The potentials have no explicit long-range electrostatics. PET-MAD's energies favour large dipoles more than r²SCAN's do, so it probably exaggerates differences between layers. The slab's free faces can set its gap. The melt's height is fixed by an assumed volume for each oxide, which the added thickness mostly repeats.", "note": "This is one small glass. Its step scatters from glass to glass by 0.6 to 1.2 V, depending on the layer, so only the mean of many is a prediction. A state's shares are as the DFT code divides it among the atoms, and another division would give other shares.", "zero_of_the_shifts": "The blank only adds HfO₂ to HfO₂, which should shift nothing, yet its vacuum step lies 0.26 ± 0.05 V from that of the stack with no layer, for an unknown cause. So the zero of these shifts is unsure by about that much, and those from the blank were mostly more negative than the measured ones.", "threshold_shift_of_all_cells_V": {"mean": 0.078, "standard_error": 0.067, "cells": 119, "mean_from_the_stack_with_no_layer": 0.344}, "r2SCAN": {"vacuum_step_hafnia_less_silica_eV": -1.818, "slab_gap_eV": 3.555, "highest_filled_state_shares": {"Si": 0.0, "O": 0.95, "Hf": 0.05, "Ga": 0.0, "Sn": 0.0}, "lowest_empty_state_shares": {"Si": 0.03, "O": 0.54, "Hf": 0.07, "Ga": 0.03, "Sn": 0.33}, "threshold_shift_V": -0.204, "largest_force_left_eV_per_angstrom": 1.536, "dopants": {"Ga": {"effective_coordination_number": 4.05, "oxygen_bond_angstrom": 1.865, "share_of_its_oxygens_on_Si": 0.33, "share_of_its_oxygens_on_Hf": 0.71}, "Sn": {"effective_coordination_number": 5.24, "oxygen_bond_angstrom": 2.036, "share_of_its_oxygens_on_Si": 0.27, "share_of_its_oxygens_on_Hf": 0.73}}, "Si_O_Si_bridges": 43, "oxygens_on_one_Si": 11, "O_O_bonds": 0}, "structure_from_the_learned_potentials": {"cell_angstrom": [10.5, 10.5, 29.0], "elements": "Si O Si O Si O Si Si O O O Si O Si O O O Si O O O O Si O Si O O O O Si O O O O O O Si Si Si Si Si O O O O O Si O O O O O O O O O Si O O O Si Si O O O Si O Si O O Si Si O O Hf Hf O O Hf O Hf O O O O Hf Hf O Hf O Hf O O Hf O O O O O Hf O Hf O O O O Hf O O O O Hf O O Hf O O Hf Hf O O Hf O Hf Hf O Hf O O O Hf O O O Hf O O O O O O Hf Hf O O O O Ga O Sn O O Sn O Ga O Ga O Ga O Ga Ga O O O", "tags": "010100001111110111111101100110010010111010000111100000100001010011010010121221122121122112221112211121211111221211112211122212121221221222121222111111111111111111111", "positions_angstrom": [[3.743, 9.258, 7.438], [4.423, 2.235, 13.632], [0.996, 9.025, 6.597], [4.637, 3.383, 11.23], [5.669, 6.847, 7.604], [3.729, 0.395, 7.652], [1.188, 6.043, 6.277], [9.689, 3.949, 6.046], [9.904, 8.657, 12.369], [6.954, 6.433, 16.262], [8.701, 1.884, 13.672], [8.736, 0.927, 9.474], [2.07, 8.72, 15.88], [1.748, 5.489, 10.619], [6.398, 7.084, 9.03], [6.249, 6.789, 13.162], [8.263, 5.168, 18.411], [6.981, 5.515, 12.515], [0.322, 4.802, 10.128], [7.954, 7.802, 10.946], [1.76, 1.348, 19.445], [1.973, 5.427, 12.183], [3.985, 4.706, 6.399], [1.19, 1.351, 12.431], [3.928, 0.697, 13.811], [5.349, 4.508, 5.473], [6.988, 3.467, 7.307], [8.796, 1.777, 10.871], [4.511, 7.906, 15.364], [10.188, 5.199, 8.712], [9.614, 4.097, 7.673], [1.627, 7.124, 10.179], [8.946, 6.193, 8.996], [3.477, 3.138, 6.637], [2.57, 0.583, 14.761], [4.702, 2.614, 8.719], [5.377, 2.969, 12.577], [10.096, 8.347, 13.968], [3.685, 3.095, 9.98], [4.295, 1.884, 7.334], [8.036, 1.35, 12.278], [2.595, 9.152, 6.289], [4.532, 5.652, 7.649], [8.241, 4.316, 5.341], [0.747, 9.041, 8.208], [2.723, 1.809, 10.298], [1.371, 10.29, 15.668], [7.869, 10.234, 12.281], [5.088, 10.412, 14.557], [8.18, 1.117, 6.302], [0.695, 7.567, 5.93], [9.844, 1.242, 8.312], [0.072, 10.287, 6.109], [0.232, 5.026, 5.46], [1.68, 9.847, 10.595], [2.716, 5.594, 5.874], [6.854, 4.629, 6.155], [5.634, 1.477, 6.522], [7.288, 1.22, 8.713], [5.982, 4.347, 13.206], [9.772, 1.103, 6.66], [8.701, 9.143, 11.405], [5.046, 8.304, 7.102], [3.22, 8.6, 8.831], [7.081, 5.417, 10.891], [7.652, 6.598, 9.924], [6.85, 6.189, 6.665], [1.745, 8.621, 9.506], [0.929, 5.877, 7.888], [10.278, 2.436, 5.862], [2.234, 0.684, 11.402], [7.044, 1.832, 7.217], [0.221, 3.825, 13.736], [3.108, 3.095, 21.647], [6.395, 5.104, 17.711], [1.86, 6.587, 23.233], [5.963, 4.842, 23.657], [8.685, 8.126, 14.733], [8.682, 9.988, 19.356], [0.713, 4.838, 23.659], [1.86, 3.089, 23.233], [4.272, 10.446, 17.632], [8.358, 3.089, 21.647], [3.891, 4.786, 20.001], [3.346, 5.895, 14.422], [9.771, 8.337, 22.129], [7.11, 3.09, 23.234], [0.372, 1.426, 15.611], [8.692, 3.24, 19.395], [0.715, 8.338, 23.653], [4.522, 8.341, 22.129], [5.637, 10.091, 21.843], [8.947, 10.05, 17.321], [3.061, 4.262, 16.406], [1.126, 6.306, 18.966], [0.715, 1.34, 23.656], [8.357, 6.593, 21.646], [5.129, 4.631, 16.137], [7.867, 7.951, 18.812], [2.94, 10.181, 19.149], [3.156, 4.843, 23.605], [3.377, 6.691, 19.38], [0.386, 6.586, 21.843], [8.439, 5.239, 13.097], [9.901, 8.471, 20.056], [4.268, 2.888, 17.821], [5.726, 1.427, 18.228], [6.333, 8.915, 17.048], [0.388, 3.09, 21.843], [3.106, 10.089, 21.645], [3.532, 0.197, 12.305], [9.772, 4.838, 22.13], [0.213, 9.712, 14.629], [9.567, 2.363, 17.745], [1.416, 7.07, 17.035], [6.832, 1.275, 16.619], [8.407, 1.343, 23.605], [1.858, 10.088, 23.23], [8.675, 1.612, 16.012], [9.335, 1.322, 20.012], [2.336, 8.391, 18.637], [9.772, 1.34, 22.129], [5.964, 1.34, 23.658], [7.108, 6.59, 23.232], [3.096, 2.969, 19.471], [3.157, 8.34, 23.604], [9.631, 6.572, 19.251], [3.156, 1.342, 23.598], [4.336, 1.337, 19.95], [8.404, 4.841, 23.602], [4.522, 4.841, 22.13], [9.877, 4.69, 20.114], [8.407, 8.34, 23.605], [8.356, 10.091, 21.648], [5.362, 6.223, 14.859], [5.636, 3.09, 21.844], [3.107, 6.59, 21.646], [5.965, 8.343, 23.656], [1.322, 5.402, 15.944], [0.384, 10.089, 21.843], [1.818, 3.41, 17.877], [4.524, 1.34, 22.127], [7.11, 10.09, 23.234], [5.636, 6.592, 21.842], [6.704, 10.37, 19.251], [9.896, 7.252, 17.296], [0.689, 7.134, 14.111], [8.952, 3.838, 14.06], [8.293, 3.496, 15.703], [8.176, 8.148, 16.65], [2.456, 3.363, 14.786], [1.518, 0.14, 17.308], [2.813, 7.932, 13.872], [3.205, 6.072, 17.486], [0.853, 1.83, 17.725], [5.466, 6.531, 18.733], [6.052, 8.416, 18.859], [4.483, 8.508, 19.942], [1.494, 5.205, 13.992], [9.006, 9.898, 9.982], [4.913, 9.519, 16.102], [1.176, 2.24, 14.051], [6.764, 3.137, 18.833], [2.845, 4.503, 9.807], [6.576, 1.992, 12.172]]}, "structure_after_r2SCAN": {"cell_angstrom": [10.5, 10.5, 29.0], "elements": "Si O Si O Si O Si Si O O O Si O Si O O O Si O O O O Si O Si O O O O Si O O O O O O Si Si Si Si Si O O O O O Si O O O O O O O O O Si O O O Si Si O O O Si O Si O O Si Si O O Hf Hf O O Hf O Hf O O O O Hf Hf O Hf O Hf O O Hf O O O O O Hf O Hf O O O O Hf O O O O Hf O O Hf O O Hf Hf O O Hf O Hf Hf O Hf O O O Hf O O O Hf O O O O O O Hf Hf O O O O Ga O Sn O O Sn O Ga O Ga O Ga O Ga Ga O O O", "tags": "010100001111110111111101100110010010111010000111100000100001010011010010121221122121122112221112211121211111221211112211122212121221221222121222111111111111111111111", "positions_angstrom": [[3.743, 9.258, 7.438], [4.642, 2.035, 13.556], [0.996, 9.025, 6.597], [4.662, 3.337, 11.245], [5.669, 6.847, 7.604], [3.729, 0.395, 7.652], [1.188, 6.043, 6.277], [9.689, 3.949, 6.046], [10.046, 8.885, 12.069], [7.549, 6.023, 15.883], [8.862, 1.625, 13.689], [8.729, 0.877, 9.424], [2.131, 8.467, 15.77], [1.783, 5.412, 10.522], [6.398, 7.084, 9.03], [6.808, 6.662, 13.082], [8.611, 4.828, 18.281], [7.261, 5.298, 12.372], [0.338, 4.754, 10.096], [7.999, 7.692, 10.969], [2.275, 1.034, 19.3], [1.997, 5.12, 12.064], [3.985, 4.706, 6.399], [1.327, 1.261, 12.412], [4.172, 0.476, 13.607], [5.349, 4.508, 5.473], [6.988, 3.467, 7.307], [8.961, 1.626, 10.869], [4.692, 7.779, 15.172], [10.188, 5.199, 8.712], [9.614, 4.097, 7.673], [1.676, 7.062, 10.178], [8.946, 6.193, 8.996], [3.477, 3.138, 6.637], [2.951, 0.274, 14.709], [4.702, 2.614, 8.719], [5.515, 2.91, 12.518], [10.476, 8.459, 13.559], [3.718, 3.069, 9.968], [4.295, 1.884, 7.334], [8.151, 1.226, 12.242], [2.595, 9.152, 6.289], [4.532, 5.652, 7.649], [8.241, 4.316, 5.341], [0.747, 9.041, 8.208], [2.769, 1.774, 10.277], [1.655, 10.114, 15.564], [7.822, 10.139, 12.2], [5.416, 10.115, 14.106], [8.18, 1.117, 6.302], [0.695, 7.567, 5.93], [9.844, 1.242, 8.312], [0.072, 10.287, 6.109], [0.232, 5.026, 5.46], [1.674, 9.81, 10.55], [2.716, 5.594, 5.874], [6.854, 4.629, 6.155], [5.634, 1.477, 6.522], [7.288, 1.22, 8.713], [6.147, 4.29, 13.143], [9.772, 1.103, 6.66], [8.668, 9.109, 11.258], [5.046, 8.304, 7.102], [3.22, 8.6, 8.831], [7.156, 5.285, 10.767], [7.65, 6.562, 9.882], [6.85, 6.189, 6.665], [1.744, 8.57, 9.484], [0.929, 5.877, 7.888], [10.278, 2.436, 5.862], [2.312, 0.604, 11.318], [7.044, 1.832, 7.217], [0.305, 3.598, 14.02], [3.714, 2.738, 21.336], [7.007, 4.565, 17.165], [2.465, 6.23, 22.923], [6.568, 4.484, 23.346], [9.246, 7.834, 14.41], [9.166, 9.665, 19.101], [1.319, 4.48, 23.349], [2.466, 2.732, 22.923], [4.695, 10.09, 17.356], [8.963, 2.731, 21.337], [4.538, 4.403, 19.702], [3.988, 5.779, 13.728], [10.377, 7.98, 21.818], [7.715, 2.732, 22.923], [0.778, 1.223, 15.598], [9.104, 2.904, 19.198], [1.321, 7.98, 23.343], [5.128, 7.984, 21.818], [6.242, 9.734, 21.533], [9.353, 9.82, 16.966], [3.538, 3.903, 16.285], [1.386, 5.955, 18.799], [1.321, 0.982, 23.346], [8.962, 6.235, 21.336], [5.426, 4.45, 15.794], [8.323, 7.674, 18.47], [3.426, 9.847, 18.972], [3.762, 4.485, 23.295], [4.137, 6.292, 19.123], [0.991, 6.228, 21.533], [8.685, 4.764, 12.827], [10.375, 8.157, 19.733], [4.682, 2.581, 17.476], [6.156, 1.046, 17.954], [6.756, 8.449, 16.563], [0.993, 2.732, 21.532], [3.712, 9.731, 21.335], [3.624, 0.018, 12.148], [10.378, 4.48, 21.82], [0.476, 9.734, 14.447], [9.92, 2.095, 17.484], [1.778, 6.849, 17.158], [7.094, 0.742, 16.236], [9.012, 0.986, 23.294], [2.464, 9.73, 22.92], [8.972, 1.185, 15.86], [9.915, 0.97, 19.674], [2.89, 8.003, 18.493], [10.378, 0.983, 21.819], [6.57, 0.982, 23.348], [7.714, 6.233, 22.922], [3.586, 2.644, 19.233], [3.763, 7.982, 23.293], [9.932, 6.208, 19.082], [3.762, 0.984, 23.288], [4.837, 1.001, 19.629], [9.009, 4.483, 23.291], [5.128, 4.483, 21.819], [10.362, 4.294, 19.816], [9.013, 7.983, 23.295], [8.962, 9.734, 21.337], [5.775, 6.107, 14.626], [6.242, 2.733, 21.534], [3.713, 6.233, 21.336], [6.571, 7.985, 23.346], [1.988, 5.783, 15.32], [0.989, 9.731, 21.533], [2.21, 3.108, 17.696], [5.13, 0.982, 21.817], [7.716, 9.732, 22.924], [6.242, 6.234, 21.532], [7.199, 10.061, 18.883], [10.265, 6.862, 17.061], [1.247, 7.476, 13.221], [9.0, 3.613, 14.114], [8.281, 3.202, 15.745], [8.678, 7.803, 16.295], [2.684, 3.258, 14.603], [1.854, -0.163, 17.225], [2.871, 7.297, 14.317], [3.482, 5.624, 17.34], [1.196, 1.52, 17.699], [5.964, 6.136, 18.202], [6.531, 8.023, 18.415], [5.114, 8.143, 19.624], [1.789, 4.711, 13.763], [8.84, 9.801, 9.799], [5.455, 9.426, 15.762], [1.336, 2.041, 14.02], [7.232, 2.69, 18.447], [2.892, 4.461, 9.719], [6.782, 2.037, 12.093]]}, "run_times": ["melt and quench of 2 cells with the learned potential PET-MAD, 64 runs (165 atoms): 4,170 to 7,216 s each on 4 vCPUs (AMD EPYC).", "r²SCAN relaxation, 128 runs (165 atoms): 129 to 1,462 s each on 16 vCPUs (AMD EPYC, Intel Xeon).", "HSE06 single point, 4 runs (165 atoms): 573 to 1,313 s each on 16 vCPUs (AMD EPYC, Intel Xeon)."]}